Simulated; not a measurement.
{"step": "N2H4* → 2 NH2*", "face": "Ir(211)", "about": "Part of a network of reactions for the thermal atomic layer deposition of Ir on itself. The slab was cut from the crystal at rev-vdW-DF2's lattice (a = 3.859 Å), and is 8.5 Å thick, with its lowest 50% of atoms held. It has (111) terraces three atoms wide, between (100) steps. In rev-vdW-DF2's tests of this slab with Cl, CO and an adatom, a finer k-mesh than the energies' moved an energy of adsorption by up to 0.008 eV (0.4%), a wider cell (where the site was the same) by 0.009 eV (0.5%), and more held layers by 0.02 eV (1.2%), where the percentages are of those energies' mean size.", "method": "Plane-wave PAW DFT in our DFT code. rev-vdW-DF2 made the structures and vibrations, from starts that learned potentials proposed, and r²SCAN+rVV10, optB88-vdW and RPBE are single points on those structures. optB88-vdW is close kin to rev-vdW-DF2, so their agreement shows little, and RPBE has no dispersion, so it binds large fragments too weakly. A star marks what is adsorbed. Each fragment is alone in its cell on a clean face, where a film that grows is crowded and rough. Energies are electronic, with no zero-point energy unless they say so. The slab is Ir72, with its lowest 36 atoms held, in a cell of 1.09 nm² by 25 Å, with a dipole correction. Its k-mesh is 2×2 shifted for structures and 3×3 shifted for energies, which are extrapolated from a Gaussian smearing of 0.2 eV. Each energy had a search for lower electronic states. rev-vdW-DF2's also tested for a magnet, and the other methods have spin only where it found one. Wavenumbers are with the slab held still, so by the reduced mass the stretch of a bond to one of its atoms is too low, by up to about half where that atom is much the lighter. Reactants and products are each at their lowest found, and apart, from runs that aren't among those timed here. Free molecules and solids were relaxed in rev-vdW-DF2 too, in cells and meshes of their own, and each method has one cutoff for them and the slab. Atoms count as bonded within 1.22 times the sum of their covalent radii plus 0.1 Å, and hollows of different stacking aren't told apart.", "search": "The learned potential PET-MAD began 18 scans and 40 guesses with the bonds half made, and refined the lowest, which it also tried at 24 other places. Another learned potential climbed from 32 copies of the lowest tops. DFT tried 1 of the lowest paths, and a lower one may exist. Moves between sites and conformers are taken to be faster than the step. One calculator jumped between all these structures, which is the likely cause of any warning on its trajectory's energy.", "known_errors": ["Against 15 barriers of small molecules on Ru, Rh, Ir and NiAl, derived from measurements (three are those of functionals that match molecular beams, one of them RPBE), the mean absolute error was 0.41 eV (46% of the mean size) in rev-vdW-DF2, 0.50 (55%) in r²SCAN+rVV10, 0.35 (39%) in optB88-vdW and 0.16 (18%) in RPBE. On average rev-vdW-DF2 put the 7 from the gas 0.56 eV (77%) too low, the 5 splittings on the surface 0.29 eV (31%) too low and the 3 recombinations 0.28 eV (22%) too high. In rev-vdW-DF2, 29 differences between them of over 0.2 eV (0.87 on average) were 58% off, and 86% had the right sign. So rev-vdW-DF2 missed our pass mark (0.2 eV and 25%, with differences under 50% off and 85% right in sign). RPBE met it. Trends between faces are barely tested. No measured case had a halogen, a precursor or a large ligand, or was on Mo or a silicide.", "A random 162 steps were searched again on PET-MAD alone, about three times as hard and from another seed. In rev-vdW-DF2 its top was over 0.1 eV lower (about 14% of a typical barrier) in 24, and that much higher in 11. Only 10 of the lower ones were converged saddles that lead to the products, and those were at most 0.5 eV lower.", "As a test of the program alone, VASP made r²SCAN+rVV10 single points on the same structures for 1099 steps of smaller fragments without spin. Its barriers differed from our DFT code's by a mean 0.004 eV (0.6% of their mean size), and by at most 0.03."], "outcome": "The top is a saddle that was converged on DFT's forces, with a negative curvature along its mode. DFT relaxations from its two sides gave the structures before and after it. Those could stop at 0.05 eV/Å, so either may be a shelf and no true minimum.", "top_above_the_reactants_eV": {"rev-vdW-DF2": 0.19, "r²SCAN+rVV10": 0.28, "optB88-vdW": 0.16, "RPBE": 0.14, "range": "0.14 eV, 73% of their mean size (0.12 eV without RPBE)"}, "top_above_the_free_molecule_eV": {"rev-vdW-DF2": -1.89, "r²SCAN+rVV10": -2.06, "optB88-vdW": -1.86, "RPBE": -1.09, "range": "0.97 eV, 56% of their mean size (0.20 eV without RPBE)", "signs": "agree"}, "reaction_energy_eV": {"rev-vdW-DF2": -2.42, "r²SCAN+rVV10": -2.56, "optB88-vdW": -2.44, "RPBE": -2.45, "range": "0.14 eV, 6% of their mean size (0.14 eV without RPBE)", "signs": "agree"}, "rates": {"about": "By transition-state theory, at kT/h over the highest in free energy of the top and the two sides, with no tunnelling, diffusion or count of equivalent paths. Where two fragments meet, a constant is per site, and is to be multiplied by both coverages. The adsorbate's atoms vibrate harmonically on a rigid slab, with imaginary modes and those under 50 cm⁻¹ raised to that, which understates the entropy of what is loosely bound.", "°C": [200, 300, 400], "forward": {"rev-vdW-DF2_zero_point_change_to_the_top_eV": -0.1, "rev-vdW-DF2_prefactor_over_the_top_at_300_°C_per_s": "1.9e+13", "log10_rate_constant_per_s": {"rev-vdW-DF2": [12.2, 12.4, 12.6], "r²SCAN+rVV10": [11.3, 11.7, 12.0], "optB88-vdW": [12.6, 12.8, 12.9], "RPBE": [12.8, 12.9, 13.1], "range": [1.5, 1.2, 1.1], "range_without_RPBE": [1.3, 1.1, 0.9]}}, "backward": {"rev-vdW-DF2_zero_point_change_to_the_top_eV": -0.03, "rev-vdW-DF2_prefactor_over_the_top_at_300_°C_per_s": "2.4e+13", "log10_rate_constant_per_s": {"rev-vdW-DF2": [-14.2, -9.3, -5.9], "r²SCAN+rVV10": [-16.6, -11.3, -7.6], "optB88-vdW": [-14.0, -9.2, -5.8], "RPBE": [-13.9, -9.1, -5.7], "range": [2.7, 2.2, 1.9], "range_without_RPBE": [2.6, 2.1, 1.8]}}, "from_the_gas": {"about": "Of an ideal gas that is trapped at every collision, and then either leaves or takes this step, on 15 sites a nm².", "collisions_per_site_and_s_at_10_Pa": [14000.0, 13000.0, 12000.0], "log10_chance_per_collision": {"rev-vdW-DF2": [0.0, 0.0, 0.0], "r²SCAN+rVV10": [0.0, 0.0, 0.0], "optB88-vdW": [0.0, 0.0, 0.0], "RPBE": [0.0, 0.0, 0.0], "range": [0.0, 0.0, 0.0], "range_without_RPBE": [0.0, 0.0, 0.0]}}}, "in_rev-vdW-DF2": {"apart": {"N2H4*": "N to 1 Ir (×2)", "NH2*": "N to 2 Ir"}, "along_the_path": {"before": {"eV_against_the_top_on_the_structures_mesh": -0.2, "parting_N1–N4_Å": 1.47, "bonded": "N to 1 Ir (×2)"}, "top": {"eV_against_the_top_on_the_structures_mesh": 0.0, "parting_N1–N4_Å": 1.78, "bonded": "N to 1 Ir (×2)"}, "after": {"eV_against_the_top_on_the_structures_mesh": -2.53, "parting_N1–N4_Å": 5.45, "bonded": "N to 2 Ir (×2)"}}, "at_the_top": {"bonds_to_the_slab_Å": {"N1–Ir(s)": [2.03], "N4–Ir(s)": [2.03]}, "own_bonds_Å": {"N1–H2": 1.03, "N1–H3": 1.03, "N1–N4": 1.78, "N4–H5": 1.03, "N4–H6": 1.03}, "bader_charge_e": 0.08, "bader_charges_e": {"N1": -0.74, "H2": 0.39, "H3": 0.4, "N4": -0.74, "H5": 0.39, "H6": 0.4}, "work_function_eV": {"clean": 5.53, "with_it": 4.05}, "d_band_centre_of_the_bonded_atoms_when_clean_eV": -1.9, "largest_move_of_a_slab_atom_Å": 0.08, "wavenumbers_cm-1": "411i 44 66 218 449 459 561 602 864 933 963 986 1443 1477 3297 3303 3404 3411", "structure_Å": "N1 0.00 0.00 1.92; H2 -0.20 -0.61 2.72; H3 0.83 0.58 2.11; N4 -1.35 1.17 1.90; H5 -1.91 0.96 2.73; H6 -0.87 2.07 2.01; Ir(s) -0.03 -0.84 0.06; Ir(s) -2.20 0.94 0.06"}}, "notes": ["No barrier was sought between the gas and its adsorbed state."], "run_times": ["a search for a fragment's poses with the learned potential PET-MAD (78 atoms): 273 s on 16 vCPUs (Intel Xeon).", "a search for a step's saddles with the learned potential PET-MAD (78 atoms): 1,132 s on 16 vCPUs (AMD EPYC).", "rev-vdW-DF2 search for a saddle and its ends in our DFT code, with the learned potential PET-MAD choosing the steps (78 atoms): 682 s on 16 vCPUs (AMD EPYC).", "rev-vdW-DF2 relaxation of a slab in our DFT code (72 atoms): 37 s on 16 vCPUs (AMD EPYC).", "rev-vdW-DF2 single point on a slab in our DFT code, with a search for lower electronic states, 3 runs (72 to 78 atoms): 23 to 314 s each on 16 vCPUs (AMD EPYC).", "r²SCAN+rVV10 single point on a slab in our DFT code, with a search for lower electronic states, 2 runs (72 to 78 atoms): 120 to 175 s each on 16 vCPUs (AMD EPYC).", "optB88-vdW single point on a slab in our DFT code, with a search for lower electronic states, 2 runs (72 to 78 atoms): 48 to 75 s each on 16 vCPUs (AMD EPYC, Intel Xeon).", "RPBE single point on a slab in our DFT code, with a search for lower electronic states, 2 runs (72 to 78 atoms): 37 to 41 s each on 16 vCPUs (AMD EPYC).", "searches for saddles and their ends with a learned potential, and not DFT (78 atoms): 14 s on one shared H100.", "rev-vdW-DF2 force constants of an adsorbate by finite differences in our DFT code (78 atoms): 643 s on 16 vCPUs (AMD EPYC)."]}